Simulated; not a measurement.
{"formula": "Cs2TlBi", "space_group": "P2_1/m", "property": "band gap", "method": {"name": "HSE06, without phonons or spin–orbit coupling, but for the values that name the coupling", "program": "dft", "known_error": "In our tests on 56 compounds of Tl, Pb or Bi, HSE06 without spin–orbit coupling missed the measured gap by 0.5 eV on average, and was usually too wide."}, "notes": ["HSE06's band edges were sought on its k-mesh, at points where the ground state's bands lie at or near their edges, and where its own levels pointed to a narrower gap. So a place that symmetry doesn't fix is usually taken from those bands, and is only rough.", "The change that spin–orbit coupling makes to the gap is from HSE06 made self-consistent with it.", "The gap with the coupling is the one to compare with measurement.", "In our tests on 16 gaps under 4 eV, HSE06 with the coupling was 0.2 eV narrower than measured on average, and it can be 1 eV narrower in an ionic crystal.", "Coordinates of k are in the reciprocal axes of the conventional cell.", "The remaining notes are on the crystal's structure and ground state.", "The ground state's two gaps alone don't show whether spin–orbit coupling has inverted the bands."], "caution": "Some of these results are doubtful; see the notes after them.", "structure": {"cell": {"a": 7.804, "b": 4.845, "c": 11.15, "beta": 109.35}, "sites": [["Cs", "2e", 0.2188, 0.25, 0.4272], ["Cs", "2e", 0.7275, 0.25, 0.9244], ["Tl", "2e", 0.6496, 0.25, 0.2817], ["Bi", "2e", 0.1539, 0.25, 0.7819]], "relaxed_in": "r²SCAN+rVV10", "starting_structure": "a calculated one from the Alexandria database"}, "values": {"band_gap_eV": 0.69, "gap_type": "indirect", "valence_top_at": "near k = (0.2, 0.04, −0.41)", "conduction_bottom_at": "zone-boundary point k = (0.5, 0, −0.5)", "least_direct_gap_eV": 0.81, "least_direct_gap_at": "near k = (0.25, 0, −0.33)", "band_gap_with_spin_orbit_eV": 0.38, "least_direct_gap_with_spin_orbit_eV": 0.47}, "ground_state": {"method": "r²SCAN+rVV10", "program": "dft", "energy_above_hull_meV_per_atom": 33, "band_gap_eV": 0.49, "band_gap_with_spin_orbit_eV": 0.27, "magnetic_order": "none"}, "notes_on_the_results": {"notes": ["At their nearest, the two edges' k-points lie 0.25 Å⁻¹ apart.", "In so narrow a gap the coupling may have inverted the bands, which this calculation doesn't check.", "The remaining notes are on the crystal's structure and ground state.", "The crystal lies 33 meV per atom above another structure of this formula, one built by analogy with a form of K₂SnBi, in space group Pbcm."]}, "run_times": {"this_property": ["HSE06 single point with band energies (8 atoms, 50 k-points, bands at 10 k-points): 43 s on 32 vCPUs (Intel Xeon).", "HSE06 single point with band energies, 2 runs (8 atoms, bands at 10 k-points): 16 s (12 k-points) and 18 s (30 k-points) on 16 vCPUs.", "HSE06+SOC single point with band energies, 3 runs (8 atoms, 30 k-points): from 2.0 min (bands at 4 k-points) to 4.5 min (bands at 14 k-points) on 32 vCPUs (Intel Xeon), summing to 9.7 min.", "Together these used 5.7 vCPU-hours."]}}